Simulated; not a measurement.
{"material": "amorphous ZrO₂", "defect": "C in place of Zr", "method": "These results are calculated by density functional theory, in the hybrid HSE06 unless a key names another functional. The film is modelled by 6 periodic cells, with no surface, which were chosen from 12 for a low energy and a wide gap. First the learned potential PET-MAD-S 1.6 quenched them from the melt at about 70 K/ps, with springs to keep hot anions from pairing. r²SCAN then aged each by keeping whichever of over 100 local disturbances lowered it, and r²SCAN+rVV10 relaxed it to zero stress. Plain r²SCAN then relaxed its atoms once more. Each site is a random Zr atom of a cell. The film only relaxes about the defect, and isn't melted or annealed with it, so an impurity that was there during growth may be bonded otherwise. Our plane-wave PAW DFT code relaxed each charge at fixed volume and spin, first in r²SCAN (500 eV) from distorted starts and from the neighbouring charges' structures, and then in HSE06 (450 eV) from the best of those, at Γ. Spin–orbit coupling and zero-point motion are left out. Charged cells have Kumagai and Oba's correction, and vertical levels that of Gake et al., both in our own code, with the film's dielectric constants from perturbation theory in r²SCAN, at Γ in one to three of its cells.", "known_error": "In our tests, mostly on vacancies, H and main-group guests in oxides and nitrides, a site's thermodynamic level in HSE06 moved by 0.05 eV in VASP at the same structures (root mean square), by 0.2 in a cell four times as large, and by 0.2 with 60% more starts, which moved a mean of six sites by 0.1. Most hardly moved, and a few by 1 eV or more. Those starts moved HSE06's vertical levels by 0.4 eV, and formation energies in both HSE06 and r²SCAN by 0.2, apart from two sites in Si₃N₄. Where we compared them, HSE06's gaps of such cells lay from about 1.5 eV under measured ones (SiO₂ and AlN) to about 1 over (Nb₂O₅), so whether a level near an edge is in a real film's gap isn't settled.", "check_against_measurements": "In HSE06, eleven vertical levels in amorphous oxides were 0.9 eV from measured absorption, photoemission and detrapping energies (root mean square), which misses our bar of 0.6, though an absorption also has the attraction that these leave out. The error in a change was 1.2 eV, against 2.1 for predicting none. HSE06's thermodynamic levels in two silicate glasses failed against redox potentials in melts: under 80% of pairs were in order, and changes were worse than predicting none. A melt compensates each charge and these cells don't, and the errors follow the defect's charge, by about 1 eV for each unit.", "definitions": "A level is the Fermi level at which two relaxed charges are equal in energy, whatever barrier lies between them. A vertical level keeps the atoms of its first charge, and has no attraction between electron and hole. Each method's edges are its own highest filled and lowest empty levels of the same cell with nothing added. They can be tail states, and they and the film's own traps can lie on the miscoordinated atoms that a fast quench leaves. U is the level at which a charge gains an electron less that at which it loses one. It is given only at sites where every carrier is on or beside the defect, and the spin on the C changes in both steps with no bond between anions made or broken, so its mean needn't be the difference of the mean levels. A carrier counts as spread if under about half of it lies in a sphere of 15 atoms' volume. So small a cell can't hold a shallow, hydrogen-like state. A state with no unpaired electron is spin-restricted. Each method has its own state of each charge, which is the lowest that it found, except that one with a spread carrier has to be 0.7 eV lower to count, and one with a carrier trapped elsewhere 0.5 eV. Charges that weren't tried can be lower, as the film itself can trap further carriers. A bond is any contact within 0.45 Å of the covalent radii's sum that no third atom bridges at over 80°. Formation energies have the Fermi level at the method's own valence edge, and exchange atoms with graphite and ω-Zr. They leave out what the glass itself gained, where undoing the defect shows a gain. If the C held all the change, its formal valence would be the charge plus 4. An atom's spin or share is that in its Voronoi cell.", "charges_tried": ["+1", "0", "−1", "−2"], "site": "5 of 6", "place_angstrom": [11.08, 8.49, 2.81], "bonds_of_the_Zr_that_was_there_in_r2scan": "O at 2.01, O at 2.04, O at 2.10, O at 2.15, O at 2.23, O at 2.24, O at 2.26 Å", "the_host_cells_atoms_by_number_of_bonds_in_r2scan": {"O": {"2": 2, "3": 42, "4": 27, "5": 1}, "Zr": {"5": 1, "6": 13, "7": 16, "8": 6}}, "structure_before_relaxing_made_from_the_r2scan_host": {"lattice_angstrom": [[11.204, 0.225, 0.148], [0.222, 10.818, -0.21], [0.147, -0.21, 11.094]], "positions_angstrom": {"O1": [10.89, 10.2, 6.5], "O2": [0.36, 4.47, 8.98], "O3": [2.7, 1.7, 4.26], "O4": [1.97, 10.28, 7.81], "O5": [10.08, 2.82, 10.54], "O6": [5.48, 2.83, 4.78], "O7": [5.04, 0.45, 3.21], "O8": [6.17, 8.89, 4.09], "O9": [1.92, 9.09, 10.5], "O10": [4.14, 3.15, 9.76], "O11": [0.84, 1.11, 2.37], "O12": [7.77, 1.85, 2.73], "O13": [2.63, 1.55, 0.39], "O14": [1.19, 3.8, 0.32], "O15": [4.67, 7.08, 9.78], "O16": [3.24, 2.9, 6.46], "O17": [1.28, 7.68, 4.29], "O18": [2.52, 5.21, 7.84], "O19": [7.47, 0.06, 6.06], "O20": [2.7, 5.44, 1.47], "O21": [10.28, 1.81, 4.56], "O22": [6.87, 7.38, 0.7], "O23": [0.3, 4.13, 6.04], "O24": [10.19, 2.56, 7.76], "O25": [10.8, 9.93, 1.43], "O26": [4.38, 7.54, 1.71], "O27": [7.12, 6.85, 3.22], "O28": [11.03, 7.25, 10.78], "O29": [4.79, 0.23, 5.97], "O30": [9.69, 4.94, 4.52], "O31": [9.7, 10.87, 9.05], "O32": [9.7, 5.46, 0.85], "O33": [10.07, 2.91, 2.05], "O34": [9.14, 7.84, 1.9], "O35": [2.51, 10.11, 5.38], "O36": [2.15, 5.13, 4.26], "O37": [9.0, 8.88, 10.55], "O38": [9.23, 0.97, 0.76], "O39": [6.36, 2.26, 7.9], "O40": [8.51, 8.19, 6.68], "O41": [6.8, 10.05, 9.03], "O42": [8.43, 10.26, 3.4], "O43": [9.81, 7.74, 4.38], "O44": [4.18, 0.34, 8.48], "O45": [7.2, 5.64, 5.64], "O46": [0.42, 6.78, 6.59], "O47": [3.89, 7.79, 4.62], "O48": [4.35, 9.53, 10.66], "O49": [1.83, 1.82, 8.64], "O50": [10.95, 10.18, 3.94], "O51": [1.6, 7.66, 1.62], "O52": [2.91, 10.03, 2.82], "O53": [8.48, 4.42, 7.31], "O54": [7.82, 2.66, 5.45], "O55": [4.72, 5.53, 3.45], "O56": [4.66, 5.13, 5.95], "O57": [5.74, 7.42, 6.9], "O58": [7.32, 7.23, 9.29], "O59": [0.99, 1.46, 6.32], "O60": [2.79, 7.69, 7.61], "O61": [0.53, 0.34, 10.2], "O62": [7.14, 1.96, 10.75], "O63": [0.31, 8.46, 8.47], "O64": [6.81, 9.99, 0.74], "O65": [9.6, 6.25, 8.82], "O66": [7.54, 4.67, 2.09], "O67": [2.15, 6.25, 10.26], "O68": [5.98, 4.94, 8.21], "O69": [3.77, 3.03, 2.38], "O70": [11.19, 6.23, 2.79], "O71": [7.97, 4.44, 10.28], "O72": [5.27, 4.54, 0.44], "Zr73": [6.42, 3.89, 6.37], "Zr74": [3.07, 7.94, 0.08], "Zr75": [6.74, 1.24, 4.27], "Zr76": [5.82, 5.89, 1.76], "Zr77": [6.13, 8.51, 10.31], "Zr78": [9.62, 4.12, 9.04], "Zr79": [8.42, 3.24, 0.89], "Zr80": [3.2, 1.03, 2.34], "Zr81": [0.26, 2.06, 0.53], "Zr82": [7.96, 0.06, 10.62], "Zr83": [11.11, 0.8, 8.26], "Zr84": [0.84, 6.49, 8.65], "Zr85": [8.92, 6.85, 10.73], "Zr86": [10.99, 9.47, 10.43], "Zr87": [6.07, 3.49, 9.68], "Zr88": [9.68, 0.8, 2.75], "Zr89": [4.27, 6.28, 7.85], "Zr90": [3.67, 3.69, 4.51], "Zr91": [6.09, 0.3, 7.6], "Zr92": [0.67, 5.75, 0.69], "Zr93": [7.34, 8.83, 2.36], "Zr94": [0.93, 0.61, 4.47], "Zr95": [1.55, 3.49, 7.53], "Zr96": [9.26, 9.5, 5.44], "Zr97": [7.84, 6.55, 7.5], "Zr98": [3.29, 3.73, 0.51], "Zr99": [2.96, 0.88, 6.88], "Zr100": [2.69, -0.08, 9.9], "Zr101": [9.7, 3.31, 5.79], "Zr102": [1.42, 8.63, 6.53], "Zr103": [9.01, 5.92, 2.86], "Zr104": [5.75, 6.85, 4.9], "Zr105": [2.85, 6.77, 3.14], "Zr106": [4.32, 9.78, 4.24], "Zr107": [0.25, 5.83, 4.84], "C108": [11.08, 8.49, 2.81]}}, "gap_in_hse06_ev": 5.26, "gap_in_r2scan_ev": 4.09, "levels": [{"charges": "+1/0", "above_valence_edge_in_hse06_ev": 1.3, "below_conduction_edge_in_hse06_ev": 3.96, "above_valence_edge_in_r2scan_ev": 0.57, "notes_on_hse06": ["Here a carrier lies mainly on the film's atoms beyond the defect's first neighbours at charge +1, in a trap that the film has anyway or that the defect made."]}, {"charges": "0/−1", "above_valence_edge_in_hse06_ev": 4.73, "below_conduction_edge_in_hse06_ev": 0.53, "above_valence_edge_in_r2scan_ev": 3.84, "notes_on_hse06": ["Here a carrier lies mainly on the film's atoms beyond the defect's first neighbours at charge −1, in a trap that the film has anyway or that the defect made."]}, {"charges": "−1/−2", "above_valence_edge_in_hse06_ev": 4.03, "below_conduction_edge_in_hse06_ev": 1.23, "above_valence_edge_in_r2scan_ev": 3.14, "notes_on_hse06": ["Here a carrier lies mainly on the film's atoms beyond the defect's first neighbours at charge −1, in a trap that the film has anyway or that the defect made."]}, {"charges": "0/−2", "above_valence_edge_in_hse06_ev": 4.38, "below_conduction_edge_in_hse06_ev": 0.88, "above_valence_edge_in_r2scan_ev": 3.49}], "vertical_levels": [{"from_charge": "−2", "to_charge": "−1", "above_valence_edge_in_hse06_ev": 1.48, "below_conduction_edge_in_hse06_ev": 3.78}], "states_in_hse06": [{"charge": "+1", "unpaired_electrons": 1, "carriers": "some trapped elsewhere in the film", "lowest_of_the_charges_tried_at_fermi_levels": "below 1.30 eV", "formation_energy_in_r2scan_ev": 7.42, "correction_included_in_hse06_ev": -0.18, "bonds_of_the_added_C": "O at 1.26, O at 1.28, O at 1.29 Å", "atoms_with_most_spin": [{"atom": "O43", "spin": 0.79, "from_the_added_atom_angstrom": 3.4, "bonds": "Zr at 2.19, Zr at 2.32, Zr at 2.41 Å"}, {"atom": "O40", "spin": 0.2, "from_the_added_atom_angstrom": 5.4, "bonds": "Zr at 1.96, Zr at 1.99 Å"}], "other_minima": [{"uncorrected_energy_over_this_in_hse06_ev": 0.5, "unpaired_electrons": 1}, {"uncorrected_energy_over_this_in_hse06_ev": 0.76, "unpaired_electrons": 1, "carriers": "on or beside the defect"}], "unpaired_electrons_tried_in_either_method": [1], "starts": {"HSE06": 4, "r²SCAN": 13}, "largest_force_ev_per_angstrom": 0.042, "relaxed_positions_of_atoms_that_moved_over_0.15_angstrom": {"O1": [10.96, 10.14, 6.31], "O3": [2.51, 1.91, 4.13], "O7": [4.88, 0.85, 3.13], "O8": [6.4, 9.75, 3.78], "O10": [4.12, 3.33, 9.81], "O11": [0.7, 1.08, 2.24], "O13": [2.55, 1.67, 0.29], "O14": [1.08, 3.92, 0.46], "O17": [1.56, 7.53, 4.67], "O20": [2.54, 5.81, 1.46], "O21": [10.32, 1.59, 4.59], "O22": [6.78, 7.52, 0.69], "O25": [10.99, 9.69, 1.5], "O27": [6.97, 7.13, 3.35], "O38": [9.48, 0.68, 0.71], "O40": [8.55, 7.99, 6.5], "O42": [8.86, 10.16, 3.47], "O43": [9.75, 7.58, 4.58], "O47": [4.23, 8.0, 4.4], "O50": [11.62, 9.77, 3.55], "O51": [1.43, 8.11, 1.96], "O52": [2.9, 10.29, 2.83], "O60": [3.06, 7.73, 7.38], "O66": [7.47, 4.86, 2.19], "O67": [2.0, 6.29, 10.3], "O69": [3.62, 3.26, 2.28], "O72": [5.22, 4.75, 0.47], "Zr76": [5.76, 6.08, 1.82], "Zr79": [8.37, 3.47, 0.95], "Zr80": [3.13, 1.25, 2.24], "Zr84": [0.63, 6.37, 8.72], "Zr92": [0.47, 5.85, 0.87], "Zr93": [7.49, 8.96, 2.27], "Zr94": [1.06, 0.52, 4.41], "Zr98": [3.17, 4.01, 0.48], "Zr103": [9.0, 6.06, 3.0], "Zr104": [5.7, 6.68, 5.03], "Zr105": [2.86, 6.86, 3.28], "Zr106": [4.4, 9.98, 4.11], "C108": [11.77, 9.25, 2.39]}}, {"charge": "0", "unpaired_electrons": 0, "lowest_of_the_charges_tried_at_fermi_levels": "above 1.30 eV and below 4.38 eV", "formation_energy_in_r2scan_ev": 7.99, "bonds_of_the_added_C": "O at 1.26, O at 1.28, O at 1.29 Å", "unpaired_electrons_tried_in_either_method": [0], "starts": {"HSE06": 1, "r²SCAN": 13}, "largest_force_ev_per_angstrom": 0.023, "relaxed_positions_of_atoms_that_moved_over_0.15_angstrom": {"O1": [10.95, 10.09, 6.29], "O3": [2.51, 1.91, 4.12], "O7": [4.88, 0.85, 3.13], "O8": [6.38, 9.75, 3.77], "O10": [4.14, 3.31, 9.82], "O11": [0.71, 1.08, 2.22], "O12": [7.78, 1.67, 2.75], "O13": [2.57, 1.65, 0.28], "O14": [1.1, 3.89, 0.44], "O17": [1.56, 7.54, 4.66], "O20": [2.56, 5.8, 1.43], "O21": [10.34, 1.6, 4.56], "O22": [6.75, 7.54, 0.7], "O25": [11.0, 9.67, 1.5], "O27": [6.96, 7.16, 3.36], "O29": [4.84, 0.37, 5.92], "O30": [9.73, 4.8, 4.5], "O34": [9.01, 7.75, 1.81], "O38": [9.5, 0.65, 0.7], "O42": [8.86, 10.1, 3.44], "O43": [9.74, 7.5, 4.56], "O47": [4.21, 7.99, 4.41], "O50": [11.63, 9.77, 3.54], "O51": [1.45, 8.11, 1.96], "O52": [2.9, 10.29, 2.82], "O60": [2.99, 7.7, 7.44], "O62": [7.22, 2.08, 10.86], "O64": [6.87, 10.13, 0.67], "O66": [7.5, 4.91, 2.2], "O69": [3.63, 3.26, 2.28], "O72": [5.24, 4.75, 0.47], "Zr76": [5.78, 6.08, 1.83], "Zr79": [8.39, 3.53, 0.96], "Zr80": [3.14, 1.25, 2.24], "Zr84": [0.64, 6.4, 8.7], "Zr92": [0.48, 5.82, 0.83], "Zr93": [7.48, 8.98, 2.27], "Zr94": [1.06, 0.53, 4.4], "Zr96": [9.26, 9.3, 5.44], "Zr98": [3.19, 4.0, 0.48], "Zr103": [9.05, 6.16, 3.06], "Zr104": [5.68, 6.68, 5.04], "Zr105": [2.85, 6.84, 3.28], "Zr106": [4.39, 9.98, 4.1], "C108": [11.78, 9.25, 2.39]}}, {"charge": "−1", "unpaired_electrons": 1, "carriers": "some trapped elsewhere in the film", "formation_energy_in_r2scan_ev": 11.83, "correction_included_in_hse06_ev": 0.31, "bonds_of_the_added_C": "O at 1.26, O at 1.28, O at 1.29 Å", "atoms_with_most_spin": [{"atom": "Zr82", "spin": 0.35, "from_the_added_atom_angstrom": 5.3, "bonds": "O at 2.07, O at 2.11, O at 2.13, O at 2.15, O at 2.22, O at 2.25 Å"}, {"atom": "Zr91", "spin": 0.28, "from_the_added_atom_angstrom": 7.6, "bonds": "O at 2.00, O at 2.05, O at 2.05, O at 2.16, O at 2.22 Å"}], "other_minima": [{"uncorrected_energy_over_this_in_hse06_ev": 0.76, "unpaired_electrons": 1, "carriers": "on or beside the defect"}], "unpaired_electrons_tried_in_either_method": [1], "starts": {"HSE06": 3, "r²SCAN": 16}, "largest_force_ev_per_angstrom": 0.03, "relaxed_positions_of_atoms_that_moved_over_0.15_angstrom": {"O1": [10.98, 10.1, 6.27], "O3": [2.5, 1.93, 4.1], "O7": [4.88, 0.86, 3.13], "O8": [6.39, 9.75, 3.78], "O10": [4.11, 3.4, 9.78], "O11": [0.72, 1.08, 2.2], "O12": [7.77, 1.64, 2.78], "O13": [2.62, 1.67, 0.27], "O14": [1.09, 3.88, 0.45], "O17": [1.57, 7.55, 4.66], "O20": [2.55, 5.8, 1.43], "O21": [10.35, 1.6, 4.55], "O25": [11.01, 9.68, 1.5], "O27": [6.97, 7.16, 3.37], "O29": [4.88, 0.4, 5.91], "O30": [9.74, 4.78, 4.48], "O31": [9.81, 10.78, 8.94], "O33": [9.94, 2.85, 1.98], "O34": [9.03, 7.75, 1.81], "O35": [2.67, 10.15, 5.36], "O38": [9.49, 0.65, 0.68], "O42": [8.89, 10.07, 3.44], "O43": [9.75, 7.48, 4.57], "O47": [4.22, 8.0, 4.39], "O50": [11.65, 9.78, 3.53], "O51": [1.46, 8.12, 1.95], "O52": [2.91, 10.31, 2.83], "O60": [3.05, 7.72, 7.39], "O62": [7.18, 2.1, 10.88], "O66": [7.5, 4.89, 2.2], "O69": [3.63, 3.27, 2.28], "O72": [5.24, 4.74, 0.48], "Zr76": [5.79, 6.07, 1.83], "Zr79": [8.36, 3.51, 0.94], "Zr80": [3.15, 1.26, 2.23], "Zr82": [8.01, 0.15, 10.47], "Zr83": [11.19, 0.72, 8.15], "Zr84": [0.63, 6.39, 8.7], "Zr91": [6.24, 0.34, 7.67], "Zr92": [0.47, 5.81, 0.83], "Zr93": [7.49, 8.99, 2.26], "Zr94": [1.07, 0.53, 4.4], "Zr96": [9.28, 9.3, 5.45], "Zr98": [3.18, 4.01, 0.47], "Zr103": [9.04, 6.16, 3.05], "Zr104": [5.69, 6.69, 5.05], "Zr105": [2.86, 6.84, 3.28], "Zr106": [4.41, 10.0, 4.11], "C108": [11.79, 9.25, 2.38]}}, {"charge": "−2", "unpaired_electrons": 0, "carriers": "on or beside the defect", "lowest_of_the_charges_tried_at_fermi_levels": "above 4.38 eV", "formation_energy_in_r2scan_ev": 14.96, "correction_included_in_hse06_ev": 0.72, "bonds_of_the_added_C": "O at 1.23, O at 1.33, Zr at 2.17 Å", "unpaired_electrons_tried_in_either_method": [0, 2], "starts": {"HSE06": 1, "r²SCAN": 28}, "largest_force_ev_per_angstrom": 0.027, "relaxed_positions_of_atoms_that_moved_over_0.15_angstrom": {"O1": [10.94, 10.07, 6.3], "O3": [2.54, 1.97, 4.08], "O9": [2.01, 8.86, 10.37], "O10": [4.14, 3.49, 9.73], "O11": [0.55, 1.19, 2.28], "O12": [7.58, 1.89, 2.71], "O14": [1.25, 3.94, 0.68], "O17": [1.38, 7.6, 4.54], "O20": [3.86, 5.96, 1.24], "O22": [6.52, 7.41, 0.76], "O24": [10.34, 2.59, 7.76], "O25": [11.29, 9.35, 1.39], "O26": [4.1, 8.3, 2.29], "O28": [11.07, 7.2, 10.63], "O32": [9.61, 5.6, 0.82], "O33": [9.93, 3.05, 2.02], "O34": [8.88, 7.85, 1.79], "O37": [9.15, 8.9, 10.52], "O43": [9.67, 7.62, 4.46], "O46": [0.44, 6.66, 6.68], "O47": [3.9, 7.86, 4.89], "O48": [4.34, 9.58, 10.81], "O50": [11.14, 10.03, 3.52], "O51": [1.74, 7.21, 1.7], "O52": [2.72, 10.48, 2.8], "O55": [4.76, 5.67, 3.61], "O59": [1.04, 1.34, 6.25], "O60": [2.75, 7.56, 7.71], "O62": [7.23, 1.9, 10.64], "O65": [9.43, 6.2, 8.87], "O67": [2.24, 5.95, 10.48], "O69": [3.7, 3.32, 2.31], "O70": [11.1, 6.01, 2.88], "O72": [5.57, 4.22, 0.54], "Zr74": [3.13, 7.87, 0.31], "Zr80": [3.33, 1.31, 2.27], "Zr83": [11.2, 0.74, 8.15], "Zr84": [1.08, 6.47, 8.7], "Zr86": [11.11, 9.39, 10.3], "Zr88": [9.5, 1.1, 2.85], "Zr92": [0.46, 5.87, 0.8], "Zr94": [1.0, 0.57, 4.32], "Zr96": [9.24, 9.33, 5.37], "Zr98": [3.35, 4.2, 0.41], "Zr103": [9.05, 6.08, 2.94], "Zr105": [2.89, 6.87, 3.34], "Zr106": [4.22, 9.7, 3.99], "C108": [10.77, 10.05, 2.24]}}]}